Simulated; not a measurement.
{"formula": "TbRhO3", "space_group": "Pnma", "property": "lattice thermal conductivity", "of": {"temperature_K": 300}, "method": {"name": "the phonons' Boltzmann equation with three-phonon, four-phonon and isotope scattering, and wave-like tunnelling between branches, on forces from r²SCAN", "program": "Our DFT code, phono3py 4.13 and FourPhonon 1.3, with our own scripts for the force constants", "known_error": "In our test of r²SCAN near 300 K on 44 crystals that are bonded in three dimensions, it lay typically 13% above single crystals' measured values and 50% above polycrystals', and one in ten was off by a factor of 2."}, "notes": ["The conductivity is a mean over directions, for the perfect lattice as it is at 0 K, whether or not that survives to this temperature.", "The force constants were fitted to the forces in 70 randomly displaced supercells, with Born charges found by perturbation theory in our DFT code with r²SCAN.", "The strongest bonds set the cubic forces' share, which says little of a loosely held atom.", "The carriers' medians are weighted by the heat that each mode carries, and that of the free path needn't be the product of the other two. These medians follow whichever modes still carry the heat, so more scattering can raise them.", "Branches are counted from the lowest at each wavevector.", "The phonons' mesh has 315 wavevectors, and a listed mode's share of the heat is that of all its equivalent wavevectors together. The modes nearest Γ also stand for the longer waves that the mesh misses, so their shares, and those of the lowest frequencies, depend on the mesh. The four-phonon rates are sampled at random, so the lifetime and share of a mode that is scattered mostly that way can be far off.", "Tunnelling between branches is in the conductivity, and is left out of the shares of the heat and of the medians.", "The 4f levels of Tb, which scatter phonons and hold heat in a real crystal, are left out.", "An element's sites are numbered in the order in which the structure lists them.", "Wavevectors q are in the reciprocal axes of the conventional cell.", "Our tests of these vibrations against measurement had no crystal with a partly filled 4f shell in the core.", "The remaining notes are on the crystal's structure and ground state.", "Tb is calculated as trivalent, with its 4f electrons held in the core, so their moment and levels are left out. Its PAW file is pslibrary's, regenerated with an added f projector that was set by agreement with VASP.", "Tb's filled 4f level can really lie above the anions' bands, and narrow the gap greatly.", "In our tests on compounds of Rh, Ir, Pd, Pt or Au with oxygen or a halogen, the gap in r²SCAN was typically 30 to 50% narrower than HSE06's, which may itself be too wide."], "structure": {"cell": {"a": 5.774, "b": 7.596, "c": 5.228}, "sites": [["Tb", "4c", 0.0844, 0.25, 0.4696], ["Rh", "4a", 0, 0, 0], ["O", "4c", 0.4519, 0.25, 0.6298], ["O", "8d", 0.191, 0.5599, 0.6772]], "relaxed_in": "r²SCAN", "starting_structure": "a measured one from the Crystallography Open Database"}, "values": {"conductivity_W_per_m_K": 5.7, "conductivity_by_axis_W_per_m_K": {"a": 6.5, "b": 5.3, "c": 5.4}, "isotopically_pure_conductivity_W_per_m_K": 5.8, "conductivity_in_100_nm_grains_W_per_m_K": 4.2, "conductivity_by_axis_within_one_100_nm_grain_W_per_m_K": {"a": 4.7, "b": 4.1, "c": 3.8}, "frequency_below_which_heat_is_carried_in_100_nm_grains_cm-1": {"50%": 91, "90%": 345}, "percent_of_heat_by_the_lowest_three_branches_in_100_nm_grains": 47, "lattice_thermal_diffusivity_mm2_per_s": 2.0, "isochoric_heat_capacity_MJ_per_m3_K": 2.81, "heat_carriers": {"median_free_path_nm": 24, "median_speed_km_per_s": 2.7, "median_lifetime_ps": 7.4, "percent_of_heat_capacity_that_carries_half_the_heat": 1.1}, "frequency_below_which_heat_is_carried_cm-1": {"50%": 67, "90%": 241}, "percent_of_heat_by_frequency_cm-1": {"0 to 50": 29, "50 to 100": 36, "100 to 150": 7, "150 to 200": 13, "200 to 250": 6, "250 to 300": 1, "300 to 350": 1, "350 to 400": 1, "400 to 450": 2, "over 450": 4}, "percent_of_heat_by_branch": {"1": 22, "2": 18, "3": 20, "4": 3, "5": 1, "6": 2, "7 to 60": 34}, "modes_that_carry_the_most_heat": [{"branch": 3, "at": "q = (0, 0, 1/9)", "equivalent_wavevectors": 2, "frequency_cm-1": 38, "speed_km_per_s": 5.3, "lifetime_ps": 53, "percent_of_heat": 4.8}, {"branch": 3, "at": "q = (1/7, 0, 0)", "equivalent_wavevectors": 2, "frequency_cm-1": 53, "speed_km_per_s": 6.2, "lifetime_ps": 29, "percent_of_heat": 4.5}, {"branch": 1, "at": "q = (1/7, 0, 1/9)", "equivalent_wavevectors": 4, "frequency_cm-1": 28, "speed_km_per_s": 2.8, "lifetime_ps": 60, "percent_of_heat": 3.1}, {"branch": 3, "at": "q = (0, 1/5, 0)", "equivalent_wavevectors": 2, "frequency_cm-1": 50, "speed_km_per_s": 5.3, "lifetime_ps": 20, "percent_of_heat": 2.5}, {"branch": 3, "at": "q = (1/7, 0, 1/9)", "equivalent_wavevectors": 4, "frequency_cm-1": 70, "speed_km_per_s": 6.1, "lifetime_ps": 9.0, "percent_of_heat": 2.2}, {"branch": 1, "at": "q = (0, 1/5, 1/9)", "equivalent_wavevectors": 4, "frequency_cm-1": 34, "speed_km_per_s": 2.9, "lifetime_ps": 38, "percent_of_heat": 2.2}, {"branch": 3, "at": "q = (0, 1/5, 1/9)", "equivalent_wavevectors": 4, "frequency_cm-1": 59, "speed_km_per_s": 4.8, "lifetime_ps": 13, "percent_of_heat": 2.1}, {"branch": 4, "at": "q = (1/7, 1/5, 1/9)", "equivalent_wavevectors": 8, "frequency_cm-1": 81, "speed_km_per_s": 4.9, "lifetime_ps": 6.2, "percent_of_heat": 1.8}], "heat_capacity_weighted_anharmonic_linewidth_percent_of_frequency": 2.1, "cubic_forces_at_classical_thermal_displacements_percent_of_harmonic": 15, "four_phonon_percent_of_heat_carrying_phonons_scattering": 19, "tunnelling_percent_of_conductivity": 6}, "ground_state": {"method": "r²SCAN", "program": "our DFT code", "energy_above_hull_meV_per_atom": 0, "magnetic_order_without_4f_moments": "none"}, "notes_on_the_results": {"notes": ["The conductivity would be 27% higher without four-phonon scattering, and unchanged in the relaxation-time approximation.", "Our own correction for the longest sound waves, which phono3py's mesh samples poorly, gives 14% of the conductivity.", "The grains' walls are taken to scatter every phonon. The conductivity in grains includes 0.37 W/(m K) of tunnelling, which was calculated again with the walls' scattering added to the modes' widths. The values by axis within one grain include tunnelling.", "Tunnelling isn't calculated again for the mean values without four-phonon scattering and with one isotope of each element, but is held at 0.37 W/(m K).", "By the fitted force constants, the lowest optical mode at Γ is 69 cm⁻¹, with 72% of its kinetic energy on Tb, 15% on O (15% on O2) and 13% on Rh; and the lowest mode of the waves that double the cell, at q = (0, 1/2, 0), is 55 cm⁻¹, moving the atoms mostly along c, with 56% of its kinetic energy on Tb, 29% on Rh and 15% on O (11% on O2). A mode can be low because its atoms are heavy, so these shares needn't show which atom is held most loosely.", "A separate calculation of its harmonic spectrum, by frozen waves, found no imaginary mode at its own wavevectors."]}, "run_times": {"this_property": ["Drawing of randomly displaced supercells: 2 s on 4 vCPUs (AMD EPYC).", "Our DFT code, r²SCAN single point, 74 runs: from 12 s (60 atoms, 12 k-points) to 50 s (100 atoms, 18 k-points) on 16 vCPUs (AMD EPYC), summing to 28 min.", "Our DFT code, r²SCAN DFPT permittivity and Born charges with their ground state (20 atoms, 96 k-points, 384-point k-mesh for the field's response in a reduced basis): 3.9 min on 16 vCPUs (AMD EPYC).", "phono3py and FourPhonon, phonon Boltzmann transport with three-phonon scattering and randomly sampled four-phonon processes, after a fit of force constants to given forces (20 atoms, 315 three-phonon q-points): 4.8 min on 16 vCPUs (AMD EPYC).", "Together these used 9.7 vCPU-hours."]}}